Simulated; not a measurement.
{"material": "amorphous Hf₅₅Si₄₅ oxide", "nominal_atomic_percent": {"Hf": 18.33, "O": 66.67, "Si": 15.0}, "how_its_cells_were_made": "The learned potential PET-MAD-S 1.6 cooled 6 melts of about 100 atoms (starting temperature 4100 to 4500 K) at 90 to 99 K/ps, with its pressure corrected to DFT's, to 45% of their starting temperature, and then to 300 K in a few ps. VASP, in r²SCAN+rVV10 without spin, then relaxed each glass's atoms and volume at 0 K. Springs kept the hot anions from pairing. So fast a quench leaves more disorder than a real glass has, and the composition may really crystallise or unmix.", "cell": "Number 4 of 6. One cell's values scatter about the glass's.", "atoms_in_the_cell": {"Hf": 18, "O": 66, "Si": 15}, "structure": {"method": "A learned potential's quench, last relaxed in r²SCAN+rVV10 by our DFT code.", "cubic_cell_side_angstrom": 10.806, "positions_angstrom": {"Hf": [[6.15, 3.21, 1.44], [6.1, 6.14, 0.81], [0.41, 2.39, 1.82], [8.33, 0.07, 1.05], [2.12, 10.67, 0.84], [7.09, 5.26, 3.84], [8.91, 0.68, 7.23], [6.29, 9.09, 10.01], [1.22, 1.75, 8.82], [9.62, 9.5, 4.69], [6.47, 9.36, 5.71], [0.91, 2.03, 5.27], [0.24, 4.59, 8.2], [8.99, 3.62, 10.58], [3.5, 10.34, 4.12], [8.53, 1.84, 4.14], [3.04, 3.87, 0.15], [9.36, 7.25, 9.66]], "O": [[5.44, 9.24, 3.83], [2.06, 0.49, 5.04], [9.61, 9.41, 1.06], [6.78, 9.36, 1.47], [5.86, 5.95, 7.89], [2.11, 3.82, 2.0], [1.63, 8.81, 7.51], [4.83, 7.45, 10.63], [7.53, 4.72, 0.75], [1.66, 1.94, 0.16], [10.65, 8.53, 3.35], [2.94, 8.45, 4.43], [4.18, 6.67, 6.01], [10.3, 6.93, 1.25], [8.82, 0.23, 3.08], [6.77, 7.35, 5.83], [6.93, 0.77, 5.07], [6.44, 1.07, 1.68], [7.16, 1.16, 8.11], [10.56, 0.54, 8.15], [4.36, 2.16, 0.89], [7.6, 3.73, 8.27], [3.1, 5.83, 3.77], [10.01, 0.61, 5.38], [7.45, 7.36, 10.55], [10.37, 8.29, 6.03], [4.57, 1.34, 3.91], [2.7, 5.87, 0.23], [2.53, 8.37, 9.95], [9.75, 5.32, 9.75], [8.27, 9.78, 6.44], [8.86, 5.73, 3.19], [7.81, 8.85, 4.02], [5.18, 2.39, 6.3], [7.85, 10.21, 10.01], [9.57, 4.8, 6.88], [3.79, 4.32, 7.16], [10.2, 4.26, 1.35], [5.0, 4.53, 0.15], [7.47, 3.24, 3.17], [10.28, 2.93, 9.24], [10.41, 2.59, 3.7], [8.31, 7.1, 8.03], [0.75, 2.9, 7.04], [7.18, 2.49, 10.43], [7.18, 4.59, 5.68], [10.69, 8.71, 9.54], [4.99, 10.58, 10.53], [0.33, 6.63, 8.08], [8.64, 2.5, 6.17], [4.76, 10.56, 5.88], [3.82, 10.59, 1.97], [1.62, 6.64, 5.85], [5.1, 2.77, 8.84], [6.48, 7.06, 2.65], [1.99, 3.52, 4.54], [1.14, 0.64, 2.35], [1.73, 10.63, 9.6], [6.16, 8.63, 7.96], [9.49, 1.82, 0.86], [1.38, 8.94, 1.31], [2.97, 1.75, 7.77], [3.41, 6.44, 8.56], [0.63, 5.51, 3.26], [5.59, 4.8, 2.56], [1.95, 3.86, 9.28]], "Si": [[1.37, 9.11, 9.08], [2.95, 6.94, 4.96], [4.15, 2.78, 7.5], [4.97, 0.63, 1.1], [2.01, 4.68, 3.43], [6.63, 8.66, 2.91], [5.37, 1.2, 5.27], [6.83, 7.17, 7.44], [10.18, 5.62, 2.28], [10.71, 8.48, 1.77], [4.31, 5.82, 7.39], [0.75, 7.6, 6.83], [8.23, 3.98, 6.75], [3.33, 6.99, 10.08], [6.69, 2.48, 8.87]]}}, "density": {"method": "The volume that VASP's r²SCAN+rVV10 gave after the learned potential's quench.", "known_error": "It was 4% from the measured density (root mean square) in 45 oxide glasses and dense films.", "g_per_cm3": 6.17}, "thermal_conductivity": {"method": "Calculated by the harmonic theory of Allen and Feldman, in r²SCAN+rVV10 without spin, by our plane-wave PAW DFT code. That relaxed the cell's atoms again at its volume, to 0.003 eV/Å, and found its force constants by perturbation theory, at 500 eV and Γ. They were interpolated to 4×4×4 wavevectors, with the long-ranged forces of the Born charges. A mode's diffusivity sums its couplings to the others by the heat flux, and we gave that sum's delta function a Gaussian's standard deviation of 1.3 meV, which is four spacings of the lower half of the modes. The modes have Bose–Einstein statistics, and the structure is frozen at every temperature. Anharmonicity, the long free paths of sound waves, any electrons' heat and a film's interfaces are left out.", "known_error": "It usually reads low, and it failed its check on films. For about 55 bulk oxide glasses at room temperature, it gave a median 0.8 of the measured value, and 0.65 to 1.1 for eight in ten. About a quarter of those were measured as diffusivities, which we multiplied by our own heat capacities. For 19 oxide and nitride films the median was 0.8 too, but that range was 0.5 to 1.6, and it predicted the changes between one laboratory's films no better than assuming none. In–Zn and In–Ga–Zn oxides read 0.45 to 0.75, and no oxide of Hf or Zr could be checked. Other temperatures are nearly unchecked, and the cold values can be much lower still, as Si₃N₄'s was at 100 K.", "at_300_k_w_per_m_k": 0.662, "along_x_y_and_z_at_300_k_w_per_m_k": [0.647, 0.68, 0.659], "by_temperature_w_per_m_k": {"100 K": 0.333, "150 K": 0.455, "200 K": 0.545, "250 K": 0.612, "300 K": 0.662, "400 K": 0.73, "500 K": 0.77, "600 K": 0.796}}, "dielectric_response": {"method": "Perturbation theory in r²SCAN+rVV10 by our DFT code, on a shifted 2×2×2 mesh, with the ions' part from the harmonic modes at Γ. One soft mode can dominate that part in a cell.", "known_error": "These weren't themselves checked against measurements. In 356 oxide cells both constants were a median 2% above those of a method in VASP, whose static constant erred by about 25% against measured oxides. That one was 1.6 to 1.8 times too high for five of nine films with much La or Zr, and only 0.4 to 0.6 of the four highest measured constants, those of Nb₂O₅, SrTa₂O₆, LaLuO₃ and a bismuth borate.", "electronic_dielectric_constant": 3.33, "static_dielectric_constant": 10.1, "mean_born_charges_e": {"Hf": 4.65, "O": -2.07, "Si": 3.51}}, "run_times": ["r²SCAN+rVV10 relaxation, perturbation theory with a field and Allen–Feldman sums in our DFT code (99 atoms): 595 s on 16 vCPUs (AMD EPYC)."]}